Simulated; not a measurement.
{"formula": "MoNi6Cu", "space_group": "P4/mmm", "property": "plasma frequency and Fermi velocity", "method": {"name": "r²SCAN", "program": "The DFT code and BoltzTraP2 26.3.1", "known_error": "In our tests on 28 metals, its plasma frequencies missed the measured ones by 13% in the median and were mostly too high, most of all in the magnets Fe and FeSn, at 1.7 and 2.6 times the measured."}, "notes": ["BoltzTraP2 interpolated the bands from 1330 irreducible k-points. The sums over the Fermi surface are at 300 K, without spin–orbit coupling. The plasma frequency is Drude's, unscreened. All electrons are taken to have one mean free path λ, which isn't calculated. Correlations that make electrons heavier are left out.", "These are the figures of the magnetic order that is given, and can change much with that order."], "caution": "The crystal's structure or ground state is in some doubt; see the notes after the results.", "structure": {"cell": {"a": 3.569, "c": 6.973}, "sites": [["Mo", "1a", 0, 0, 0], ["Ni", "1c", 0.5, 0.5, 0], ["Ni", "1d", 0.5, 0.5, 0.5], ["Ni", "4i", 0, 0.5, 0.2516], ["Cu", "1b", 0, 0, 0.5]], "relaxed_in": "r²SCAN", "starting_structure": "a calculated one from the Alexandria database"}, "values": {"plasma_frequency_eV": 2.79, "rms_fermi_velocity_1e5_m_per_s": 2.2, "resistivity_times_mean_free_path_1e-16_ohm_m2": 16.8, "lowest_plasma_frequency_eV": 2.14, "highest_plasma_frequency_eV": 3.07, "resistivity_times_mean_free_path_along_best_axis_1e-16_ohm_m2": 14.8, "resistivity_times_mean_free_path_along_worst_axis_1e-16_ohm_m2": 22.7, "spin_polarisation_of_current_percent": -15}, "ground_state": {"method": "r²SCAN", "program": "dft", "energy_above_hull_meV_per_atom": 20, "magnetic_order": "ferromagnetic", "kind_of_order_is_decided_in_this_method": false}, "notes_on_the_results": {"notes": ["The plasma frequency is 3.07 eV in the ab plane and 2.14 along c, with a root mean square of 2.79.", "The resistivity times λ is 14.8 × 10⁻¹⁶ Ω m² in the ab plane and 22.7 along c, with a harmonic mean of 16.8.", "The mean plasma frequency is 1.82 eV for the majority spin and 2.12 eV for the minority spin, which add in squares. In these sums the two spins have 0.12 and 0.56 states per eV and atom, with root-mean-square velocities of 3.39 and 1.84 × 10⁵ m/s. With one relaxation time, the current's spin polarisation is 15%, in favour of the minority spin.", "The remaining notes are on the crystal's structure and ground state.", "The magnetic order is undecided, since the lowest states are too close to rank with confidence. DFT often gives a metal weak moments that the real one lacks, so this one's may not be real."]}, "run_times": {"this_property": ["r²SCAN single point with band energies, 10 runs (8 atoms, 1,024 k-points, spin-polarised): from 14 s (bands at 90 k-points) to 28 s (bands at 443 k-points) on 16 vCPUs (AMD EPYC), summing to 3.7 min.", "BoltzTraP2, band interpolation and Boltzmann transport, 4 runs (8 atoms): from 6 s (18 bands, 220 irreducible k-points) to 21 s (18 bands, 1,330 irreducible k-points) on 4 vCPUs (AMD EPYC), summing to 41 s.", "Together these used 62 vCPU-minutes."]}}